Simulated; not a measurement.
{"formula": "Fe5GeB2", "space_group": "I4/mcm", "property": "magnetic moments under pressure", "method": {"name": "r²SCAN, from cells of slightly less and more volume with the shape and atoms relaxed, at 0 K", "program": "dft", "known_error": "In our tests of r²SCAN on three strongly magnetic metals, the net moment's fall with pressure was within 12% of the measured one in two of them, but three times too small in YFe₂, and in 29 crystals whose d ln m/d ln V was 1 or more, another meta-GGA found no magnetic order in half, and typically differed by a factor of two in the rest."}, "notes": ["The remaining notes are on the crystal's structure and ground state.", "r²SCAN puts the magnetic metals Cr, Fe and Co too low in energy beside many of their compounds, so one that has been made can seem unstable, most of all where that element is among its competing phases.", "r²SCAN can give a metal moments that are too large, or that the real one lacks, and can choose the wrong order."], "structure": {"cell": {"a": 5.594, "c": 10.495}, "sites": [["Fe", "4c", 0, 0, 0], ["Fe", "16l", 0.1664, 0.6664, 0.1343], ["Ge", "4a", 0, 0, 0.25], ["B", "8h", 0.3821, 0.8821, 0]], "relaxed_in": "r²SCAN", "starting_structure": "a calculated one from the Alexandria database"}, "values": {"log_moment_slope_with_log_volume": 0.7, "hydrostatic_bulk_modulus_GPa": 194}, "ground_state": {"method": "r²SCAN", "program": "dft", "energy_above_hull_meV_per_atom": 37, "magnetic_order": "ferromagnetic"}, "notes_on_the_results": {"notes": ["With 2% less and more volume (steps of 0.02 in ln V), and the shape and atoms relaxed, in the same magnetic order, the pressure changes by +4.03 and −3.74 GPa, which is a bulk modulus of 194 GPa. Each 1% of volume changes a by 0.29% and c by 0.43%.", "The integral of the spin density's size, which is 1.67 μB per atom, changes by −1.49% when squeezed and by +1.29% when stretched, so d ln m/d ln V is 0.70. The net moment changes by −0.147 and +0.113 μB per formula unit."]}, "run_times": {"this_property": ["r²SCAN relaxation in a fixed cell, 5 runs (16 atoms, 600 k-points, spin-polarised, 3 steps): 15 to 54 s each on 16 vCPUs, summing to 2.4 min."]}}